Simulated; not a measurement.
{"material": "amorphous MgSiO₃ on monolayer WSe₂", "family": "amorphous insulators on monolayer channels", "design": {"channel": "WSe2", "host": "Mg", "guest": "Si", "share": 0.5, "nitrogen": 0}, "what": "one cell of amorphous MgSiO₃", "formula": "Mg24O72Si24", "method": "Quenched from the melt with the learned potential PET-MAD, which also gave the vibrations, and relaxed with its cell in r²SCAN (our DFT code). The gap with vibrations is from one snapshot, so its difference from the gap at rest is noisy. A gap is at Γ. It passes over one filled level for every 20 anions, and up to as many empty ones that are spread over fewer than ten atoms. The optical permittivity is from r²SCAN in VASP.", "check_against_measurements": {"summary": "This method failed its check, against 20 barriers for holes by photoemission on MoS₂ and WS₂ of one or more layers. A change of insulator was 1.31 eV off (root mean square), where 0.5 was allowed and predicting no change gives 1.28. The values were 1.0 eV off, and the worst, one each of TiO₂ and ZnO, 2.5 eV. Three changes of channel on silica were 0.95 eV off, against 0.57. Six conduction edges by internal photoemission were from 0.4 eV too low to 1.4 eV too high. These figures are from before hydrogen was tethered to the anions in the melt. The channel's gap, which the barrier for electrons subtracts, is unchecked, as are the density, the permittivity and the bonds.", "properties": {}}, "caveats": ["By our own rule, a cell is partly crystallised if its cations' strongest Bragg peak is over half a perfect crystal's. Glassy ones have 0.15 to 0.4 of it, and some lie between.", "The hybrid's gaps of these glasses can miss those of real films by about 2 eV either way. Silica's is 9.9 eV against a measured 8.9 (Afanas'ev and Stesmans, 2000)."], "quench_ps": 14.1, "partly_crystallised": false, "density_g_cm3": 2.68, "optical_permittivity_zz": 2.46, "gap_ev": {"r2scan": 4.745, "hse06": 5.847, "dielectric_dependent_pbe0": 8.181, "dielectric_dependent_pbe0_with_vibrations": 7.936}, "cations": {"Mg": {"anions_around": 4.625, "median_bond_angstrom": 2.004}, "Si": {"anions_around": 4.0, "median_bond_angstrom": 1.628}}, "largest_force_left_ev_angstrom": 0.036, "structure_from_learned_potential": {"lattice_angstrom": [[11.413, 0.0, 0.0], [0.0, 11.413, 0.0], [0.0, 0.0, 11.413]], "sites_fractional": [["O", 0.6666, 0.705, 0.8612], ["O", 0.7689, 0.9261, 0.2006], ["O", 0.1639, 0.7729, 0.9506], ["O", 0.7525, 0.3223, 0.9954], ["Mg", 0.6744, 0.3217, 0.289], ["O", 0.337, 0.4184, 0.8334], ["Mg", 0.9196, 0.4963, 0.7116], ["O", 0.9594, 0.3389, 0.6657], ["Mg", 0.4556, 0.075, 0.9713], ["O", 0.3454, 0.2118, 0.9153], ["O", 0.4664, 0.667, 0.3129], ["O", 0.6518, 0.8361, 0.3819], ["Si", 0.4542, 0.4667, 0.7662], ["O", 0.288, 0.9551, 0.6274], ["Mg", 0.807, 0.0884, 0.2174], ["O", 0.5152, 0.2502, 0.3251], ["Mg", 0.5915, 0.6043, 0.9782], ["Mg", 0.4794, 0.8235, 0.4169], ["Mg", 0.5501, 0.0923, 0.3869], ["Mg", 0.1212, 0.244, 0.233], ["Si", 0.9332, 0.4363, 0.3344], ["O", 0.826, 0.4079, 0.2495], ["Si", 0.744, 0.1127, 0.5111], ["Si", 0.134, 0.6091, 0.2791], ["O", 0.0183, 0.8747, 0.8005], ["Mg", 0.8627, 0.9679, 0.7236], ["Si", 0.6953, 0.1991, 0.0274], ["O", 0.0702, 0.9802, 0.0077], ["Mg", 0.5252, 0.2981, 0.5223], ["O", 0.8196, 0.462, 0.8397], ["O", 0.7406, 0.2436, 0.7408], ["Si", 0.4197, 0.2549, 0.2185], ["O", 0.3802, 0.834, 0.1814], ["O", 0.8169, 0.8566, 0.9834], ["O", 0.4339, 0.5931, 0.7089], ["O", 0.6765, 0.3665, 0.4654], ["Si", 0.874, 0.226, 0.6933], ["Mg", 0.6799, 0.4008, 0.7599], ["O", 0.7274, 0.1116, 0.3713], ["O", 0.9578, 0.416, 0.0218], ["O", 0.6061, 0.4886, 0.2489], ["O", 0.8599, 0.796, 0.6513], ["Si", 0.121, 0.9002, 0.9014], ["Si", 0.7225, 0.9584, 0.9565], ["O", 0.1769, 0.9253, 0.4151], ["O", 0.3803, 0.2002, 0.5299], ["O", 0.2443, 0.5227, 0.3152], ["O", 0.774, 0.9921, 0.5745], ["O", 0.6828, 0.2009, 0.1662], ["O", 0.1404, 0.5414, 0.9585], ["O", 0.5831, 0.9413, 0.9844], ["Mg", 0.4695, 0.3263, 0.9643], ["Si", 0.988, 0.758, 0.711], ["O", 0.6106, 0.1443, 0.5582], ["O", 0.1254, 0.723, 0.359], ["O", 0.5814, 0.7716, 0.6469], ["O", 0.2987, 0.2999, 0.3007], ["O", 0.7588, 0.5518, 0.0335], ["O", 0.2361, 0.2571, 0.7065], ["Si", 0.7027, 0.8128, 0.2507], ["Si", 0.1059, 0.6654, 0.0214], ["Mg", 0.2176, 0.8119, 0.5463], ["Si", 0.3053, 0.4159, 0.3879], ["O", 0.7118, 0.9726, 0.8104], ["Si", 0.5387, 0.5488, 0.3549], ["O", 0.9767, 0.119, 0.1828], ["Mg", 0.7573, 0.5587, 0.2025], ["O", 0.2444, 0.389, 0.5123], ["O", 0.0954, 0.7345, 0.6284], ["O", 0.4392, 0.62, 0.0799], ["O", 0.7492, 0.5239, 0.6389], ["O", 0.3973, 0.8085, 0.7684], ["O", 0.02, 0.3276, 0.3588], ["O", 0.7765, 0.0836, 0.0044], ["Si", 0.0729, 0.0222, 0.1459], ["O", 0.8047, 0.7133, 0.2453], ["Mg", 0.6161, 0.1112, 0.742], ["Mg", 0.5722, 0.8543, 0.8232], ["Mg", 0.3415, 0.9904, 0.2282], ["Si", 0.3439, 0.9456, 0.7543], ["O", 0.8715, 0.4941, 0.4537], ["O", 0.9712, 0.6892, 0.0461], ["O", 0.4396, 0.4598, 0.4148], ["Mg", 0.7217, 0.6888, 0.7002], ["Si", 0.7345, 0.4887, 0.5012], ["O", 0.1787, 0.642, 0.1469], ["Mg", 0.0122, 0.257, 0.5127], ["O", 0.46, 0.0206, 0.7906], ["Mg", 0.309, 0.4981, 0.1213], ["O", 0.4251, 0.3631, 0.1247], ["O", 0.4183, 0.1296, 0.1519], ["O", 0.9434, 0.6488, 0.7906], ["Mg", 0.8002, 0.8517, 0.488], ["Si", 0.0684, 0.8589, 0.3551], ["O", 0.3785, 0.7451, 0.5381], ["Mg", 0.8989, 0.8204, 0.1358], ["O", 0.1651, 0.3782, 0.1194], ["O", 0.1931, 0.0774, 0.1939], ["Si", 0.826, 0.4381, 0.9758], ["O", 0.5483, 0.4651, 0.8776], ["O", 0.8522, 0.2003, 0.5451], ["Si", 0.0969, 0.4102, 0.0008], ["O", 0.4211, 0.9845, 0.3839], ["Si", 0.2609, 0.2928, 0.8393], ["O", 0.1342, 0.3223, 0.8963], ["O", 0.012, 0.5411, 0.2776], ["O", 0.0487, 0.8922, 0.2118], ["Mg", 0.2862, 0.0444, 0.4815], ["O", 0.5794, 0.1944, 0.9445], ["Si", 0.2571, 0.2541, 0.5679], ["Mg", 0.8323, 0.6916, 0.9309], ["O", 0.5177, 0.378, 0.6772], ["O", 0.2404, 0.9614, 0.8532], ["O", 0.1587, 0.1733, 0.5075], ["Si", 0.4634, 0.7247, 0.1736], ["O", 0.9447, 0.867, 0.4122], ["O", 0.639, 0.5876, 0.4512], ["O", 0.6034, 0.7563, 0.1589], ["O", 0.9379, 0.1158, 0.7455], ["Si", 0.4483, 0.7256, 0.6589]]}, "structure_after_r2scan": {"lattice_angstrom": [[10.902, 0.294, 0.158], [0.294, 11.634, -0.031], [0.158, -0.031, 11.782]], "sites_fractional": [["O", 0.6713, 0.7037, 0.8595], ["O", 0.7632, 0.9164, 0.2064], ["O", 0.1925, 0.7498, 0.9552], ["O", 0.7854, 0.3099, 0.9961], ["Mg", 0.6706, 0.3312, 0.2796], ["O", 0.3109, 0.4585, 0.7603], ["Mg", 0.9751, 0.4573, 0.764], ["O", 0.9564, 0.324, 0.6602], ["Mg", 0.4612, 0.0893, 0.9673], ["O", 0.3429, 0.2682, 0.887], ["O", 0.4461, 0.6639, 0.3159], ["O", 0.6416, 0.8289, 0.387], ["Si", 0.454, 0.4903, 0.7544], ["O", 0.2805, 0.9649, 0.6377], ["Mg", 0.7922, 0.0742, 0.2343], ["O", 0.5129, 0.2531, 0.3049], ["Mg", 0.5775, 0.612, 0.9649], ["Mg", 0.4588, 0.8417, 0.3935], ["Mg", 0.5137, 0.1252, 0.4163], ["Mg", 0.0975, 0.2201, 0.2157], ["Si", 0.9296, 0.4362, 0.3097], ["O", 0.8174, 0.4216, 0.2295], ["Si", 0.7369, 0.1079, 0.515], ["Si", 0.1275, 0.6106, 0.2809], ["O", 0.0281, 0.8518, 0.8248], ["Mg", 0.8731, 0.9567, 0.7247], ["Si", 0.7105, 0.2001, 0.0336], ["O", 0.0783, 0.9423, 0.0331], ["Mg", 0.5287, 0.324, 0.5346], ["O", 0.8088, 0.455, 0.8344], ["O", 0.7512, 0.2242, 0.7387], ["Si", 0.4138, 0.2628, 0.2056], ["O", 0.4032, 0.8483, 0.2149], ["O", 0.8142, 0.8492, 0.9911], ["O", 0.4665, 0.6132, 0.6942], ["O", 0.6828, 0.3685, 0.4572], ["Si", 0.8888, 0.2025, 0.6831], ["Mg", 0.7096, 0.3875, 0.7228], ["O", 0.711, 0.0951, 0.3834], ["O", 0.9582, 0.4562, 0.9997], ["O", 0.588, 0.4899, 0.2485], ["O", 0.8765, 0.7915, 0.6723], ["Si", 0.1345, 0.8769, 0.9176], ["Si", 0.7248, 0.9584, 0.9616], ["O", 0.1514, 0.9011, 0.4432], ["O", 0.385, 0.2325, 0.5119], ["O", 0.2473, 0.5217, 0.3029], ["O", 0.7498, 0.996, 0.5968], ["O", 0.7003, 0.2056, 0.1685], ["O", 0.1797, 0.5254, 0.0126], ["O", 0.5772, 0.9466, 0.9854], ["Mg", 0.4725, 0.3409, 0.9616], ["Si", 0.0037, 0.7418, 0.7315], ["O", 0.6044, 0.1647, 0.5652], ["O", 0.0948, 0.7047, 0.3757], ["O", 0.626, 0.7705, 0.6327], ["O", 0.288, 0.3029, 0.2894], ["O", 0.7378, 0.5474, 0.0271], ["O", 0.2262, 0.2682, 0.6874], ["Si", 0.7127, 0.8049, 0.2669], ["Si", 0.1246, 0.6605, 0.0375], ["Mg", 0.2249, 0.8115, 0.57], ["Si", 0.2945, 0.4113, 0.3791], ["O", 0.7204, 0.9692, 0.8201], ["Si", 0.5239, 0.548, 0.3585], ["O", 0.9652, 0.0956, 0.1884], ["Mg", 0.7363, 0.5725, 0.1925], ["O", 0.2098, 0.3909, 0.4921], ["O", 0.1231, 0.7185, 0.6558], ["O", 0.4391, 0.6424, 0.0842], ["O", 0.7542, 0.5192, 0.6229], ["O", 0.4279, 0.8257, 0.7523], ["O", 0.006, 0.3171, 0.3353], ["O", 0.7817, 0.076, 0.007], ["Si", 0.0707, 0.9961, 0.165], ["O", 0.8231, 0.7062, 0.2496], ["Mg", 0.6268, 0.0984, 0.7284], ["Mg", 0.5873, 0.8542, 0.8298], ["Mg", 0.3583, 0.0091, 0.2275], ["Si", 0.3478, 0.9545, 0.756], ["O", 0.8761, 0.4922, 0.4319], ["O", 0.9813, 0.6869, 0.0425], ["O", 0.4284, 0.4573, 0.4208], ["Mg", 0.7514, 0.6659, 0.7108], ["Si", 0.7377, 0.4904, 0.4905], ["O", 0.1823, 0.669, 0.1653], ["Mg", 0.9986, 0.2745, 0.4935], ["O", 0.4558, 0.0381, 0.7926], ["Mg", 0.3274, 0.5203, 0.127], ["O", 0.4198, 0.3716, 0.1184], ["O", 0.4078, 0.1426, 0.1355], ["O", 0.9521, 0.63, 0.7985], ["Mg", 0.758, 0.8429, 0.5213], ["Si", 0.0409, 0.842, 0.3792], ["O", 0.4006, 0.7672, 0.5355], ["Mg", 0.9024, 0.8153, 0.1349], ["O", 0.1338, 0.3137, 0.0864], ["O", 0.1898, 0.0567, 0.2063], ["Si", 0.8169, 0.4384, 0.969], ["O", 0.5053, 0.4866, 0.8836], ["O", 0.8599, 0.18, 0.54], ["Si", 0.0983, 0.4067, 0.9975], ["O", 0.3998, 0.0067, 0.3901], ["Si", 0.2571, 0.3359, 0.8011], ["O", 0.1199, 0.3766, 0.8594], ["O", 0.0203, 0.5281, 0.2527], ["O", 0.0388, 0.8789, 0.239], ["Mg", 0.2471, 0.0312, 0.4843], ["O", 0.5851, 0.2071, 0.9616], ["Si", 0.2471, 0.2631, 0.552], ["Mg", 0.8364, 0.6889, 0.9375], ["O", 0.5356, 0.3935, 0.6836], ["O", 0.248, 0.9469, 0.864], ["O", 0.152, 0.1771, 0.5003], ["Si", 0.4692, 0.7265, 0.188], ["O", 0.9082, 0.8595, 0.4323], ["O", 0.6298, 0.5845, 0.445], ["O", 0.6178, 0.7362, 0.1787], ["O", 0.9618, 0.0936, 0.7291], ["Si", 0.4832, 0.7407, 0.6439]]}, "run_times": ["r²SCAN and HSE06 on the channel in our DFT code, 2 runs (3 to 12 atoms): 24 to 45 s each on 16 vCPUs (AMD EPYC, Intel Xeon).", "melt, quench and vibrations of the glass with PET-MAD, 6 runs (120 atoms): 3,242 to 4,259 s each on 4 vCPUs (AMD EPYC).", "r²SCAN relaxation of the glass in our DFT code, 6 runs (120 atoms): 161 to 710 s each on 16 vCPUs (Intel Xeon).", "levels of the glass in our DFT code, once with HSE06 and twice with dielectric-dependent PBE0, 6 runs (120 atoms): 285 to 844 s each on 16 vCPUs (AMD EPYC, Intel Xeon).", "melt and quench of the film with PET-MAD, 16 runs (157 atoms): 1,236 to 3,500 s each on 4 vCPUs (AMD EPYC, Intel Xeon).", "relaxation of the sheet on the film with PET-MAD and D3, 16 runs (193 atoms): 312 to 792 s each on 4 vCPUs (AMD EPYC, Intel Xeon).", "r²SCAN+rVV10 relaxation of the stack in our DFT code, 16 runs (193 atoms): 72 to 167 s each on 16 vCPUs (AMD EPYC, Intel Xeon)."]}